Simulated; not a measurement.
{"formula": "La2FeSi2", "space_group": "C2/m", "property": "electric field gradients and quadrupole couplings", "method": {"name": "r²SCAN", "program": "dft", "known_error": "In our tests on 74 crystals, none a known magnet or with a U, 83 quadrupole couplings lay typically 10% from the measured ones, but small ones can be far off, and in four salts with nearly degenerate d orbitals Fe's Mössbauer splittings were mostly 1.6 to 3 times too large."}, "notes": ["The gradients are for atoms at rest. Vzz is the tensor's principal value of largest size. A coupling is the size of eQVzz/h, for the isotope's tabulated quadrupole moment Q (Stone, IAEA, INDC(NDS)-0833, 2021). A site's number counts its element's sites in the structure's order.", "The gradients are those of the magnetic state, whose order, uneven filling of the orbitals or slight distortion can give a site a gradient or an asymmetry that the structure's symmetry forbids. Where it makes a site's atoms differ, the largest is given. An NQR line leaves out the hyperfine field of that order, which would split it.", "The remaining notes are on the crystal's structure and ground state.", "r²SCAN puts the magnetic metals Cr, Fe and Co too low in energy beside many of their compounds, so one that has been made can seem unstable, most of all where that element is among its competing phases.", "A non-collinear magnetic order, of which none was calculated, may be lower.", "r²SCAN can give a metal moments that are too large, or that the real one lacks, and can choose the wrong order."], "caution": "Some of these results are doubtful; see the notes after them.", "structure": {"cell": {"a": 11.662, "b": 4.288, "c": 10.533, "beta": 119.45}, "sites": [["La", "4i", -0.0002, 0, 0.166], ["La", "4i", 0.1897, 0, 0.6006], ["Fe", "4i", 0.284, 0, 0.1329], ["Si", "4i", 0.3228, 0, 0.9279], ["Si", "4i", 0.4943, 0, 0.3755]], "relaxed_in": "r²SCAN", "starting_structure": "a calculated one from the Alexandria database"}, "values": {"sites": {"La1": {"Vzz_1e21_V_per_m2": 9.25, "asymmetry": 0.16, "Vzz_axis": "at 49° to its shortest bond (to Si)", "isotope": "139La", "quadrupole_coupling_size_MHz": 46.1, "highest_NQR_line_MHz": 9.85}, "La2": {"Vzz_1e21_V_per_m2": -5.59, "asymmetry": 0.26, "Vzz_axis": "at 17° to its shortest bond (to Si)", "isotope": "139La", "quadrupole_coupling_size_MHz": 27.8, "highest_NQR_line_MHz": 5.93}, "Fe": {"Vzz_1e21_V_per_m2": -1.94, "asymmetry": 0.8}, "Si1": {"Vzz_1e21_V_per_m2": 2.75, "asymmetry": 0.27}, "Si2": {"Vzz_1e21_V_per_m2": 2.96, "asymmetry": 0.42}}}, "ground_state": {"method": "r²SCAN", "program": "dft", "energy_above_hull_meV_per_atom": 69, "magnetic_order": "antiferromagnetic"}, "notes_on_the_results": {"notes": ["At Fe, Si1 and Si2, a coarser mesh of k-points may change the gradient by up to a quarter, or by 0.04 × 10²¹ V/m² where it is small.", "The remaining notes are on the crystal's structure and ground state.", "In its magnetic order, a distortion strains the crystal by up to 0.2% and shifts atoms by up to 0.03 Å, which is averaged out in the structure that is given."]}, "run_times": {"this_property": ["r²SCAN single point with electric field gradients, 2 runs (20 atoms, spin-polarised): 2.1 min (210 k-points) and 3.0 min (420 k-points) on 16 vCPUs."]}}